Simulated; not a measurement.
{"formula": "Ti5SnSb2", "space_group": "I4/mcm", "property": "relaxed structure and formation energy", "method": {"name": "r²SCAN", "program": "dft", "known_error": "On compounds other than oxides and halides in our tests, it missed measured formation enthalpies by 0.06 eV per atom and volumes by 1.6% on average."}, "notes": ["A learned potential took the relaxation's first steps, and DFT finished it. No distortion of lower symmetry was looked for, except any that an order of spins or orbitals brings, so the crystal may be unstable against one.", "The values with spin–orbit coupling rest on a further run, with no atom moved and the spins started along c. All the others leave it out.", "The hull is built from a list of measured and predicted phases of these elements, in the same method. Most of those were relaxed by a learned potential and then loosely by DFT, which in a few left the potential's cell as it was.", "In our tests the cohesive energies of 22 transition metals missed by 0.4 eV per atom on average, and a compound carries its elements' errors in proportion.", "The states at the Fermi level are averaged over about 0.1 eV.", "A label such as Ti1 counts that element's sites, in the structure's order.", "The formation energy is relative to ω-Ti (lower in r²SCAN than its usual form), grey Sn and rhombohedral Sb.", "Our list of phases has no other structure of this formula, so none was compared.", "r²SCAN puts grey tin, the reference for Sn, about 0.1 eV per atom too far below white tin, the metal (against the real difference in Mehl et al., arXiv:2010.07168). So a metal's formation energy can be about 0.1 eV too high for each Sn atom, as our fit to measured intermetallics also finds, with a wide scatter. That changes its energy above the hull only where elemental Sn is a competing phase."], "caution": "Some of these results are doubtful; see the notes after them.", "structure": {"cell": {"a": 10.507, "c": 5.41}, "sites": [["Ti", "4b", 0, 0.5, 0.25], ["Ti", "16k", 0.0777, 0.2289, 0], ["Sn", "4a", 0, 0, 0.25], ["Sb", "8h", 0.1635, 0.6635, 0]], "relaxed_in": "r²SCAN", "before_relaxation": {"source": "a calculated one, made by putting other elements into a structure from the Materials Project or the Crystallography Open Database and relaxing it with the learned potential PET-OMat", "space_group": "I4/mcm", "cell": {"a": 10.554, "c": 5.401}, "sites": [["Ti", "4b", 0, 0.5, 0.25], ["Ti", "16k", 0.077, 0.2294, 0], ["Sn", "4a", 0, 0, 0.25], ["Sb", "8h", 0.1645, 0.6645, 0]]}}, "values": {"formation_energy_eV_per_atom": -0.515, "energy_above_hull_meV_per_atom": 0, "cohesive_energy_eV_per_atom": 4.49, "band_gap_eV": 0.0, "states_at_fermi_level_per_eV_per_atom": 0.88, "unenhanced_sommerfeld_coefficient_mJ_per_K2_per_mol_of_atoms": 2.07, "density_g_per_cm3": 6.69, "volume_Å3_per_atom": 18.66, "magnetic_order": "ferromagnetic", "kind_of_order_is_decided_in_this_method": false, "net_moment_μB_per_formula_unit": 0.55, "formation_energy_with_spin_orbit_eV_per_atom": -0.514, "band_gap_with_spin_orbit_eV": 0.0, "states_at_fermi_level_with_spin_orbit_per_eV_per_atom": 0.88, "dimensions_of_bonding": 3, "is_polar": false, "nearest_neighbours_Å": {"Sn–Sn": 2.71, "Ti–Ti": 2.71, "Ti–Sb": 2.77}, "neighbours": {"Ti1": "10 Ti (2 at 2.71 and 8 at 3.26 Å) and 4 Sb at 2.78 Å", "Ti2": "4 Sb (1 at 2.77, 1 at 2.81 and 2 at 3.07 Å), 5 Ti (1 at 2.87, 2 at 3.16 and 2 at 3.26 Å) and 2 Sn at 2.88 Å", "Sn": "2 Sn at 2.71 Å and 8 Ti at 2.88 Å", "Sb": "10 Ti at 2.77 to 3.07 Å"}, "shortest_distances_of_other_pairs_Å": {"Sb–Sb": 3.73}, "lowest_mixture_of_other_formulas": [{"formula": "Ti10Sn6Sb", "space_group": "P-31m", "share_of_atoms": 0.354, "formation_energy_eV_per_atom": -0.438, "structure_is_by_analogy": true}, {"formula": "Ti5Sb3", "space_group": "Pnma", "share_of_atoms": 0.333, "formation_energy_eV_per_atom": -0.562, "structure_is_from": "the Materials Project"}, {"formula": "Ti2Sb", "space_group": "I4/mmm", "share_of_atoms": 0.312, "formation_energy_eV_per_atom": -0.546, "structure_is_from": "the Materials Project"}], "energy_above_that_mixture_meV_per_atom": -2}, "notes_on_the_results": {"notes": ["The relaxed crystal is itself among the listed phases, one from OQMD.", "The magnetic order is undecided, since the lowest states are too close to rank with confidence. DFT often gives a metal weak moments that the real one lacks, so this one's may not be real."]}, "run_times": {"relaxation_and_ground_state": ["The learned potential PET-MAD, first guess at the structure, which DFT may not use (16 atoms): 12 s on 4 vCPUs (AMD EPYC).", "r²SCAN single point, 3 runs (16 atoms): from 22 s (160 k-points, light settings) to 48 s (45 k-points, spin-polarised) on 4 vCPUs (AMD EPYC), summing to 1.8 min.", "r²SCAN single point, 7 runs (spin-polarised): from 29 s to 3.4 min (both of those: 16 atoms, 160 k-points, light settings) on 16 vCPUs, summing to 13 min.", "r²SCAN relaxation (16 atoms, 160 k-points, spin-polarised, 5 steps): 3.6 min on 16 vCPUs (AMD EPYC).", "r²SCAN single point with band energies (16 atoms, 320 k-points, bands at 84 k-points, spin-polarised): 1.8 min on 16 vCPUs (AMD EPYC).", "r²SCAN single point with density of states (16 atoms, 81 k-points, 648-point k-mesh for the density of states, spin-polarised): 50 s on 16 vCPUs (AMD EPYC).", "r²SCAN+SOC single point with density of states (16 atoms, 81 k-points, 648-point k-mesh for the density of states): 8.0 min on 16 vCPUs (AMD EPYC).", "Together these used 7.5 vCPU-hours."]}}